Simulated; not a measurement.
{"formula": "Si", "crystal": "Si", "space_group": "Fd-3m", "property": "how much a point defect lowers the lattice thermal conductivity", "of": {"defect": "Al on Si's site", "site": "8a (0.125, 0.125, 0.125)", "charge": 0, "unpaired_electrons": 1, "masses_amu": {"Al": 27.0, "Si": 28.1}, "1e20_per_cm3_as_percent_of_the_atoms": 0.2}, "method": {"programs": "VASP 6.6.1, with our own scripts for the relaxations and force constants", "steps": ["The defect's spin and starting structure were taken from a separate search of ours in VASP, among several structures.", "The aim was to relax it in r²SCAN in supercells of 64 and 216 sites, and in HSE06 and PBEsol in 64, and to take its force constants from moving the nearby atoms by ±0.02 Å, for its scattering of phonons. The runs have a cutoff of 420 eV and one k-point, away from Γ, but for r²SCAN's relaxation in the small supercell, which has 4 symmetric ones."], "sites_in_the_supercells": {"small": 64, "large": 216}}, "no_result": "Relaxed in r²SCAN, in the small supercell with 4 symmetric k-points, its highest filled level lies only 0.03 eV below the lowest empty one of that spin. Its vibrations would then mix those levels, which force constants don't describe.", "structure": {"host": {"cell_in_Å": {"r²SCAN": {"a": 5.44}, "HSE06": {"a": 5.432}, "PBEsol": {"a": 5.436}}, "sites_in_r²SCAN": [["Si", "8a", 0.125, 0.125, 0.125]], "origin_choice": 2, "starting_structure": "a measured one from the Crystallography Open Database"}}, "run_times": ["r²SCAN relaxation in VASP (64 atoms): 314 s on 32 vCPUs (AMD EPYC)."]}